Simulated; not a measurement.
{"formula": "In6TeO12", "space_group": "R-3", "property": "point defect", "of": {"defect": "interstitial O"}, "method": {"name": "HSE06 supercell at one k-point, with the atoms held where r²SCAN left them after a search in PBEsol, and corrected for its size", "program": "VASP 6.6.1, with our DFT code for the band gap and the permittivities, and pydefect 0.10.1 for the correction", "known_error": "This sort of defect wasn't checked systematically, but donors' levels deeper than 0.1 eV were 0.3 eV from measured ones on average, and anion vacancies' 0.5 eV."}, "notes": ["Charges from +2 to −2 were calculated, in a supercell of 76 atoms whose images lie 9.5 Å apart. There, at one mean-value k-point, away from Γ, VASP relaxed 18 defect structures with PBEsol, and then, with r²SCAN, the best at each charge that the defect held. A relaxation stops, often at its first step in the second functional, once it is predicted to gain under 4 meV more in the first or 8 meV in the second, and that gain is counted. One that runs out of steps may have up to 50 meV left. The size correction (after Kumagai and Oba) uses a static permittivity of 14.0 to 15.0 by axis.", "Each charge's spin was chosen at a k-point that splits degenerate levels, and in PBEsol unless another came close there, so a higher one may be the true one. Only its likeliest places were calculated, so a lower one may have been missed. Only the nearest neighbours are listed, so longer bonds may be left out.", "The remaining notes are on the crystal's structure and ground state.", "The gap of an oxide of Zn, Cd, In or tetravalent Sn in r²SCAN is often half the real one."], "caution": "Some of these results are doubtful; see the notes after them.", "structure": {"cell": {"a": 9.479, "c": 9.016}, "sites": [["In", "18f", 0.0361, 0.2507, 0.6447], ["Te", "3a", 0, 0, 0], ["O", "18f", 0.0221, 0.2207, 0.3962], ["O", "18f", 0.0272, 0.1839, 0.8842]], "relaxed_in": "r²SCAN", "starting_structure": "a calculated one from the Materials Project"}, "values": {"host_band_gap_eV": 2.87, "stable_charges": [2, 1, 0, -2], "transition_levels": [{"charges": "+2/+1", "above_valence_band_eV": 0.98, "below_conduction_band_eV": 1.89}, {"charges": "+1/0", "above_valence_band_eV": 1.07, "below_conduction_band_eV": 1.8}, {"charges": "0/-2", "above_valence_band_eV": 2.79, "below_conduction_band_eV": 0.08}]}, "ground_state": {"method": "r²SCAN", "program": "our DFT code", "energy_above_hull_meV_per_atom": 4, "magnetic_order": "none"}, "notes_on_the_results": {"notes": ["VASP then ran HSE06 on five of the defect's structures and on the perfect cell, with the atoms held. Those are the states that were stable in r²SCAN or might become so, and the hybrid hasn't tested any other charge. The valence-band top is the perfect cell's highest level, moved by r²SCAN's step from its k-point to the true top, and the gap of 2.9 eV is HSE06's by our DFT code. These values leave out spin–orbit coupling, which hardly changes the ground state's gap.", "As the Fermi level rises through the gap, the defect's charge goes from +2 to +1, then 0, then −2. (+2/+1) lies 0.98 eV above the valence-band top and 1.89 eV below the conduction-band bottom. (+1/0) lies 1.07 eV above the valence-band top and 1.80 eV below the conduction-band bottom. (0/−2) lies 2.79 eV above the valence-band top and 0.08 eV below the conduction-band bottom. It takes more than one electron at once (negative U), and there the charge −1 lies 0.41 eV higher.", "Counting from the valence-band top, the study from r²SCAN's energies, in the same gap, has (+2/+1) at 0.75 eV; (+1/0) at 1.22 eV; (0/−2) at 2.66 eV.", "At a charge of −2, it has 3 In at 2.16 Å, 1 Te at 2.27 Å and 6 O at 2.44 to 2.61 Å. At a charge of 0, it has 1 O at 1.49 Å. At a charge of +1, with one unpaired electron and 83% of the atoms' spin on two O, it has 1 O at 1.39 Å. At a charge of +2, it has 2 O at 1.46 to 1.50 Å.", "At a charge of +1, HSE06 leaves a force of 2.2 eV/Å, net of any in the perfect cell, on an atom, so that state might gain up to some tenths of an eV by relaxing.", "That near the conduction-band bottom, and at so high a charge, (0/−2) may not lie in the gap at all, given the error of the correction for the cell's size.", "The charge +1 is stable by only 0.05 eV, which is within this method's error, so it may not be stable at all. HSE06 often makes so wide a gap too narrow, by a few tenths of an eV or, in the widest, by over 2 eV, so levels may lie further from one edge or both than is given, and one just inside the true gap may be missed."]}, "run_times": {"this_property": ["Our DFT code, HSE06 single point with band energies (19 atoms, 54 k-points, bands at 2 k-points): 71 s on 16 vCPUs (AMD EPYC).", "Our DFT code, r²SCAN single point with band energies (19 atoms, 100 k-points, bands at 4 k-points): 13 s on 4 vCPUs (AMD EPYC).", "Our DFT code, r²SCAN DFPT Γ-point phonons, permittivity and Born charges with their ground state (19 atoms, 81 k-points, further k-points of its own for the field's response): 58 s on 16 vCPUs (AMD EPYC).", "pydefect, finite-size charge corrections, 19 runs: 2 to 3 s each on 4 vCPUs (AMD EPYC), summing to 49 s.", "Its runs, timed or not, include those on the perfect crystal, and the semilocal search for the defect's structures."]}}